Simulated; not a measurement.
{"material": "amorphous Ga₀.₉Zr₀.₁O₁.₅₅ on monolayer WS₂", "family": "amorphous insulators on monolayer channels", "design": {"channel": "WS2", "host": "Ga", "guest": "Zr", "share": 0.1, "nitrogen": 0}, "what": "one cell of amorphous Ga₀.₉Zr₀.₁O₁.₅₅", "formula": "Ga42Zr5O73", "method": "Quenched from the melt with the learned potential PET-MAD, which also gave the vibrations, and relaxed with its cell in r²SCAN (our DFT code). The gap with vibrations is from one snapshot, so its difference from the gap at rest is noisy. A gap is at Γ. It passes over one filled level for every 20 anions, and up to as many empty ones that are spread over fewer than ten atoms. The optical permittivity is from r²SCAN in VASP.", "check_against_measurements": {"summary": "This method failed its check, against 20 barriers for holes by photoemission on MoS₂ and WS₂ of one or more layers. A change of insulator was 1.31 eV off (root mean square), where 0.5 was allowed and predicting no change gives 1.28. The values were 1.0 eV off, and the worst, one each of TiO₂ and ZnO, 2.5 eV. Three changes of channel on silica were 0.95 eV off, against 0.57. Six conduction edges by internal photoemission were from 0.4 eV too low to 1.4 eV too high. These figures are from before hydrogen was tethered to the anions in the melt. The channel's gap, which the barrier for electrons subtracts, is unchecked, as are the density, the permittivity and the bonds.", "properties": {}}, "caveats": ["By our own rule, a cell is partly crystallised if its cations' strongest Bragg peak is over half a perfect crystal's. Glassy ones have 0.15 to 0.4 of it, and some lie between.", "The hybrid's gaps of these glasses can miss those of real films by about 2 eV either way. Silica's is 9.9 eV against a measured 8.9 (Afanas'ev and Stesmans, 2000)."], "quench_ps": 15.0, "partly_crystallised": false, "density_g_cm3": 4.866, "optical_permittivity_zz": 3.406, "gap_ev": {"r2scan": 3.037, "hse06": 4.175, "dielectric_dependent_pbe0": 5.349, "dielectric_dependent_pbe0_with_vibrations": 5.053}, "cations": {"Ga": {"anions_around": 4.405, "median_bond_angstrom": 1.879}, "Zr": {"anions_around": 6.2, "median_bond_angstrom": 2.129}}, "largest_force_left_ev_angstrom": 0.019, "structure_from_learned_potential": {"lattice_angstrom": [[11.626, 0.0, 0.0], [0.0, 11.626, 0.0], [0.0, 0.0, 11.626]], "sites_fractional": [["O", 0.8485, 0.4975, 0.9559], ["Ga", 0.9877, 0.5744, 0.3161], ["Ga", 0.9111, 0.2699, 0.4493], ["Ga", 0.7739, 0.5163, 0.8181], ["Zr", 0.2497, 0.7462, 0.7579], ["O", 0.3197, 0.5222, 0.0455], ["O", 0.4072, 0.2859, 0.6097], ["O", 0.8892, 0.3669, 0.5736], ["O", 0.8934, 0.5393, 0.1915], ["Ga", 0.9582, 0.5535, 0.0503], ["O", 0.1308, 0.5216, 0.3617], ["Ga", 0.0908, 0.2947, 0.0718], ["O", 0.281, 0.4959, 0.5613], ["O", 0.8271, 0.0668, 0.1488], ["Ga", 0.7628, 0.7491, 0.6825], ["Ga", 0.6133, 0.9492, 0.6606], ["O", 0.8737, 0.8557, 0.7339], ["Ga", 0.1849, 0.5757, 0.9768], ["O", 0.1748, 0.338, 0.7339], ["Ga", 0.6572, 0.8556, 0.9223], ["O", 0.2199, 0.2747, 0.9766], ["O", 0.434, 0.6686, 0.761], ["O", 0.802, 0.1657, 0.4138], ["O", 0.5888, 0.2155, 0.7784], ["O", 0.2956, 0.0865, 0.2302], ["O", 0.0883, 0.4623, 0.0474], ["Ga", 0.1527, 0.0365, 0.1963], ["O", 0.5231, 0.598, 0.5048], ["Ga", 0.4751, 0.699, 0.6086], ["O", 0.5014, 0.3909, 0.3909], ["O", 0.4527, 0.8841, 0.4164], ["O", 0.0793, 0.7719, 0.479], ["Ga", 0.5233, 0.344, 0.1778], ["O", 0.7049, 0.269, 0.9611], ["O", 0.4119, 0.8716, 0.1496], ["O", 0.0671, 0.1195, 0.0918], ["O", 0.6787, 0.9724, 0.8071], ["O", 0.6086, 0.9891, 0.2531], ["Ga", 0.172, 0.4854, 0.6866], ["Ga", 0.3912, 0.8054, 0.2974], ["O", 0.6565, 0.2961, 0.5668], ["O", 0.3225, 0.8961, 0.788], ["Ga", 0.9377, 0.0522, 0.0338], ["Ga", 0.3476, 0.3622, 0.0079], ["Ga", 0.8219, 0.0143, 0.4667], ["O", 0.0865, 0.99, 0.3389], ["Ga", 0.5451, 0.6316, 0.8624], ["Ga", 0.8533, 0.3288, 0.9474], ["Ga", 0.5519, 0.0028, 0.403], ["O", 0.5008, 0.318, 0.0211], ["O", 0.8152, 0.3649, 0.7891], ["O", 0.8443, 0.3021, 0.1204], ["O", 0.5041, 0.9042, 0.9487], ["Ga", 0.7823, 0.2818, 0.6619], ["O", 0.3139, 0.7299, 0.5875], ["O", 0.2417, 0.7535, 0.3352], ["Ga", 0.755, 0.9388, 0.2091], ["Ga", 0.9872, 0.8288, 0.6011], ["O", 0.6115, 0.0894, 0.0331], ["O", 0.2922, 0.1603, 0.7964], ["O", 0.4872, 0.0445, 0.6502], ["O", 0.3663, 0.3422, 0.1796], ["Ga", 0.3757, 0.3859, 0.4865], ["Ga", 0.0927, 0.8259, 0.0152], ["O", 0.0664, 0.0957, 0.7778], ["Ga", 0.54, 0.1952, 0.6095], ["Ga", 0.8345, 0.7425, 0.3862], ["O", 0.0012, 0.2748, 0.9367], ["O", 0.8288, 0.9063, 0.3432], ["O", 0.9859, 0.9228, 0.9549], ["O", 0.1032, 0.8029, 0.7076], ["Zr", 0.2006, 0.6489, 0.4765], ["O", 0.9618, 0.9908, 0.5516], ["Ga", 0.2893, 0.2361, 0.2604], ["O", 0.6913, 0.867, 0.0783], ["Ga", 0.6727, 0.1201, 0.8844], ["Ga", 0.9122, 0.5258, 0.5746], ["O", 0.8396, 0.0962, 0.9124], ["Zr", 0.5905, 0.5632, 0.3522], ["Zr", 0.9142, 0.0236, 0.77], ["O", 0.1344, 0.8808, 0.1565], ["O", 0.6262, 0.2407, 0.2337], ["Ga", 0.1166, 0.3546, 0.363], ["O", 0.4058, 0.392, 0.848], ["Ga", 0.5449, 0.9605, 0.1046], ["Ga", 0.5654, 0.3424, 0.8796], ["O", 0.5655, 0.496, 0.1752], ["Ga", 0.3329, 0.3042, 0.7459], ["O", 0.8846, 0.5852, 0.4344], ["Ga", 0.8285, 0.4014, 0.2402], ["O", 0.716, 0.4172, 0.348], ["O", 0.2436, 0.7628, 0.9578], ["O", 0.8161, 0.5943, 0.6885], ["O", 0.0664, 0.5626, 0.6001], ["Ga", 0.0959, 0.8299, 0.3155], ["O", 0.6074, 0.792, 0.6437], ["O", 0.2187, 0.0311, 0.5582], ["Ga", 0.1313, 0.2222, 0.8444], ["O", 0.0523, 0.673, 0.0084], ["O", 0.2662, 0.307, 0.403], ["O", 0.6192, 0.4926, 0.8471], ["O", 0.139, 0.2876, 0.2212], ["Ga", 0.3894, 0.8103, 0.001], ["O", 0.0597, 0.2188, 0.4584], ["O", 0.4864, 0.6782, 0.0036], ["Ga", 0.0919, 0.0651, 0.4797], ["O", 0.533, 0.1555, 0.4442], ["O", 0.8435, 0.7796, 0.5415], ["Ga", 0.719, 0.1876, 0.1141], ["O", 0.9724, 0.7327, 0.2828], ["O", 0.4466, 0.6558, 0.2684], ["O", 0.6745, 0.9833, 0.5178], ["Ga", 0.4445, 0.5851, 0.1261], ["O", 0.6989, 0.6876, 0.3311], ["Zr", 0.3149, 0.0303, 0.6912], ["Ga", 0.6332, 0.2802, 0.3995], ["O", 0.686, 0.718, 0.8474], ["O", 0.9544, 0.3768, 0.3397], ["O", 0.198, 0.578, 0.8158], ["O", 0.8172, 0.1304, 0.6774]]}, "structure_after_r2scan": {"lattice_angstrom": [[11.396, 0.04, 0.021], [0.04, 11.642, 0.12], [0.021, 0.12, 11.712]], "sites_fractional": [["O", 0.8543, 0.5016, 0.9544], ["Ga", 0.9763, 0.5735, 0.3231], ["Ga", 0.9025, 0.2757, 0.4608], ["Ga", 0.7754, 0.5213, 0.8195], ["Zr", 0.2595, 0.7496, 0.7555], ["O", 0.3217, 0.517, 0.0389], ["O", 0.4074, 0.293, 0.6046], ["O", 0.8673, 0.3701, 0.5784], ["O", 0.8873, 0.5414, 0.1947], ["Ga", 0.9573, 0.5544, 0.0574], ["O", 0.1259, 0.5222, 0.3623], ["Ga", 0.0843, 0.2843, 0.0757], ["O", 0.2779, 0.4957, 0.5592], ["O", 0.8328, 0.0634, 0.1478], ["Ga", 0.7608, 0.758, 0.6846], ["Ga", 0.5868, 0.9519, 0.6662], ["O", 0.8855, 0.8536, 0.7365], ["Ga", 0.1812, 0.56, 0.9726], ["O", 0.1792, 0.3381, 0.7387], ["Ga", 0.6577, 0.86, 0.9241], ["O", 0.2221, 0.27, 0.984], ["O", 0.4333, 0.6577, 0.7537], ["O", 0.7983, 0.1697, 0.412], ["O", 0.6131, 0.2254, 0.7803], ["O", 0.3029, 0.0858, 0.2324], ["O", 0.0811, 0.4513, 0.0431], ["Ga", 0.1599, 0.0322, 0.1979], ["O", 0.5223, 0.5953, 0.4998], ["Ga", 0.4747, 0.6979, 0.6012], ["O", 0.5027, 0.3907, 0.384], ["O", 0.4555, 0.8711, 0.4143], ["O", 0.0768, 0.7723, 0.4868], ["Ga", 0.5291, 0.3461, 0.1793], ["O", 0.7192, 0.2669, 0.9673], ["O", 0.4089, 0.8707, 0.1512], ["O", 0.0726, 0.1127, 0.0913], ["O", 0.6722, 0.9732, 0.8039], ["O", 0.6061, 0.9901, 0.251], ["Ga", 0.1738, 0.485, 0.6891], ["Ga", 0.3901, 0.7986, 0.2959], ["O", 0.6465, 0.275, 0.5604], ["O", 0.3532, 0.8855, 0.769], ["Ga", 0.943, 0.0445, 0.0324], ["Ga", 0.3525, 0.3554, 0.0083], ["Ga", 0.8132, 0.0175, 0.4705], ["O", 0.0876, 0.9895, 0.3387], ["Ga", 0.544, 0.6357, 0.8607], ["Ga", 0.8628, 0.3348, 0.9442], ["Ga", 0.5451, 0.9974, 0.399], ["O", 0.5107, 0.3203, 0.0237], ["O", 0.8164, 0.3708, 0.7892], ["O", 0.8685, 0.3027, 0.12], ["O", 0.5032, 0.9107, 0.9534], ["Ga", 0.7581, 0.277, 0.6763], ["O", 0.3097, 0.7242, 0.5845], ["O", 0.2389, 0.7497, 0.3378], ["Ga", 0.7548, 0.9375, 0.2095], ["Ga", 0.9905, 0.8389, 0.6019], ["O", 0.6142, 0.0916, 0.0336], ["O", 0.297, 0.1546, 0.8002], ["O", 0.4623, 0.0493, 0.6508], ["O", 0.3692, 0.3391, 0.1783], ["Ga", 0.3762, 0.3911, 0.4818], ["Ga", 0.1011, 0.8218, 0.0194], ["O", 0.0887, 0.0859, 0.7754], ["Ga", 0.5176, 0.1795, 0.5799], ["Ga", 0.828, 0.7487, 0.3935], ["O", 0.0037, 0.2601, 0.932], ["O", 0.8221, 0.912, 0.3485], ["O", 0.9955, 0.9189, 0.9542], ["O", 0.1293, 0.8578, 0.7012], ["Zr", 0.1956, 0.6438, 0.4768], ["O", 0.9608, 0.9969, 0.5497], ["Ga", 0.2918, 0.2348, 0.264], ["O", 0.694, 0.8674, 0.0791], ["Ga", 0.6779, 0.118, 0.8861], ["Ga", 0.9042, 0.5246, 0.5806], ["O", 0.8421, 0.0803, 0.9101], ["Zr", 0.5931, 0.5625, 0.3477], ["Zr", 0.9238, 0.0218, 0.7688], ["O", 0.1367, 0.8775, 0.1603], ["O", 0.6407, 0.2451, 0.23], ["Ga", 0.1134, 0.3542, 0.3623], ["O", 0.4095, 0.3817, 0.8475], ["Ga", 0.5432, 0.9641, 0.105], ["Ga", 0.5728, 0.3437, 0.8818], ["O", 0.5717, 0.4978, 0.1711], ["Ga", 0.3407, 0.2947, 0.7436], ["O", 0.8756, 0.5914, 0.4434], ["Ga", 0.8307, 0.396, 0.2378], ["O", 0.7179, 0.417, 0.3466], ["O", 0.2455, 0.7786, 0.948], ["O", 0.8119, 0.6019, 0.6901], ["O", 0.0616, 0.5628, 0.6062], ["Ga", 0.0931, 0.8291, 0.3187], ["O", 0.6007, 0.7954, 0.6434], ["O", 0.2263, 0.0472, 0.5469], ["Ga", 0.1417, 0.2198, 0.8495], ["O", 0.0621, 0.6678, 0.0188], ["O", 0.2666, 0.3102, 0.401], ["O", 0.6199, 0.4967, 0.8538], ["O", 0.1359, 0.2822, 0.2245], ["Ga", 0.3893, 0.8143, 0.004], ["O", 0.0546, 0.2235, 0.4626], ["O", 0.4841, 0.6806, 0.0005], ["Ga", 0.0912, 0.0701, 0.4733], ["O", 0.5178, 0.1528, 0.421], ["O", 0.8381, 0.7935, 0.5444], ["Ga", 0.7286, 0.187, 0.1115], ["O", 0.9668, 0.7344, 0.2903], ["O", 0.4426, 0.6497, 0.2631], ["O", 0.6612, 0.9938, 0.5243], ["Ga", 0.4449, 0.5825, 0.1215], ["O", 0.6953, 0.6944, 0.3284], ["Zr", 0.258, 0.0168, 0.7048], ["Ga", 0.6383, 0.2746, 0.3954], ["O", 0.6851, 0.7245, 0.8473], ["O", 0.9499, 0.383, 0.3479], ["O", 0.1925, 0.5825, 0.8147], ["O", 0.8319, 0.1362, 0.6822]]}, "run_times": ["r²SCAN and HSE06 on the channel in our DFT code, 2 runs (3 to 12 atoms): 22 to 28 s each on 16 vCPUs (AMD EPYC, Intel Xeon).", "melt, quench and vibrations of the glass with PET-MAD, 6 runs (120 atoms): 2,066 to 2,532 s each on 4 vCPUs (AMD EPYC).", "r²SCAN relaxation of the glass in our DFT code, 6 runs (120 atoms): 149 to 357 s each on 16 vCPUs (AMD EPYC, Intel Xeon).", "levels of the glass in our DFT code, once with HSE06 and twice with dielectric-dependent PBE0, 6 runs (120 atoms): 392 to 522 s each on 16 vCPUs (AMD EPYC).", "melt and quench of the film with PET-MAD, 16 runs (142 atoms): 2,165 to 2,818 s each on 4 vCPUs (AMD EPYC).", "relaxation of the sheet on the film with PET-MAD and D3, 16 runs (178 atoms): 409 to 990 s each on 4 vCPUs (AMD EPYC).", "r²SCAN+rVV10 relaxation of the stack in our DFT code, 16 runs (178 atoms): 64 to 151 s each on 16 vCPUs (AMD EPYC, Intel Xeon)."]}